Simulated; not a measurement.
{"formula": "PrCo2Ge2", "space_group": "I4/mmm", "property": "phonon-limited electrical resistivity", "method": {"name": "An attempt at harmonic phonons and their coupling to the electrons by linear response in r²SCAN, without spin–orbit coupling, and then at the Boltzmann equation, whose result our own script scales to the converged plasma energy", "program": "our DFT code", "known_error": "In our tests it gave 0.35 to 1.6 times the measured resistivities of 37 compounds, and typically 0.85 times, but no crystal in those tests has 4f moments."}, "notes": ["Spin fluctuations are left out, and if they are strong here they would add to the resistivity. The 4f moments of Pr, which would scatter the carriers too, are left out.", "The remaining notes are on the crystal's structure and ground state.", "Pr is calculated as trivalent, with its 4f electrons held in the core, so their moment and levels are left out. Its PAW file is pslibrary's, regenerated with an added f projector that was set by agreement with VASP.", "r²SCAN can give a metal moments that are too large, or that the real one lacks, and can choose the wrong order."], "caution": "Some of these results are doubtful; see the notes after them.", "structure": {"cell": {"a": 4.106, "c": 10.023}, "sites": [["Pr", "2a", 0, 0, 0], ["Co", "4d", 0, 0.5, 0.25], ["Ge", "4e", 0, 0, 0.3644]], "relaxed_in": "r²SCAN", "starting_structure": "a calculated one from the Materials Project"}, "values": {"resistivity_300K_microohm_cm": null}, "ground_state": {"method": "r²SCAN", "program": "our DFT code", "energy_above_hull_meV_per_atom": 0, "magnetic_order_without_4f_moments": "antiferromagnetic"}, "notes_on_the_results": {"notes": ["No value is given. The ground state has moments, which a run in PBEsol didn't keep, and this calculation is of the crystal without them.", "The run's numbers follow all the same. They may be far off.", "Our DFT code relaxed the crystal again in r²SCAN, where its volume is 2.0% smaller and its cell's proportions change by 6%. Linear response gave its harmonic phonons and their coupling to the electrons, on a mesh that stands for a supercell 11 Å wide. The electrons' smearing of 0.4 eV, with which the phonons were calculated, can hide a weak charge-density wave. For the sums over the Fermi surface, the phonons and their coupling were interpolated onto a much denser mesh.", "By the Boltzmann equation, phonons give a perfect crystal 16.6 μΩ cm at 300 K, as the inverse of its mean conductivity. It is 24.6 in the plane of a and b, and 10.0 along c.", "Carriers, in r²SCAN: a plasma energy of 3.94 eV, 0.50 states per eV per atom at the Fermi level, and a root mean square speed of 0.44 × 10⁶ m/s. The plasma energy is a root mean square over directions. It is 3.12 in the plane of a and b, and 5.19 along c. The density of states is averaged over much less than 0.1 eV, and a mean over that range differs from it.", "Scattering: λ = 0.20, and λ_tr = 0.23 with each collision counted by how much it turns the current. Half of λ_tr comes from phonons under 16.1 meV. The lifetime, by Drude's formula, is 19.1 fs.", "In μΩ cm, the resistivity is 1207 λ_tr over the square of the plasma energy in eV, times 0.95 for how fully 300 K excites the phonons, and times 0.98 for the rest: the current favours the states that scatter least, and the bands change within kT of the Fermi level. With only the temperature and the phonons' excitation changed, as in Ziman's formula, it rises by 0.363% per K at 300 K, and falls to 2.58 μΩ cm at 77 K, where that formula errs high. Half of the resistivity at 77 K comes from phonons under 13.5 meV.", "The mean free path, weighted by the current, is 9.63 nm. A square wire 8 nm wide along c, the best of three directions at right angles, would have 17.4 μΩ cm, if its walls scatter every electron diffusely. Wires in other directions may differ: in our two tests on cubic metals, they gave up to 7% more in NiAl, and about twice as much in ReO₃.", "By Drude's formula, the resistivity is scaled from the plasma energy on the Fermi surface's mesh to the converged one. The mean free path isn't scaled, and its change with the mesh isn't given. With an eighth of the points on the mesh for the Fermi surface, the resistivity comes out within 1%, and the wire's differs by 1%. The full mesh's density of states is within 3% of the converged one. The phonons' own mesh wasn't refined. At q = (0.5, 0, 0.5) in the reciprocal axes of the cell that is given, where a distortion would double the primitive cell, the phonons are merely interpolated, so an instability there could be missed.", "The remaining notes are on the crystal's structure and ground state.", "In its magnetic order, a distortion strains the crystal by up to 1.2%, which is averaged out in the structure that is given."]}, "run_times": {"this_property": ["Our DFT code, r²SCAN single point, 2 runs (5 atoms): 3 s (128 k-points) and 10 s (1,125 k-points) on 4 vCPUs.", "Our DFT code, r²SCAN relaxation (5 atoms, 512 k-points, 5 steps): 8 s on 4 vCPUs (AMD EPYC).", "Our DFT code, r²SCAN DFPT electron–phonon coupling with its ground state, Boltzmann resistivity and Eliashberg equations (5 atoms, 432 k-points, 16-point q-mesh, 8,192-point fine k- and q-mesh): 96 min on 16 vCPUs (Intel Xeon).", "Together these used 26 vCPU-hours."]}}